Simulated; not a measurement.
{"formula": "Y3PdGe2", "space_group": "Pnma", "property": "magnetic ground state among collinear orders", "method": {"name": "r²SCAN", "program": "dft", "known_error": "On metals with no moment on V to Ni or in an f shell in our tests, it told rightly whether a magnet has a net moment or is an antiferromagnet in 4 of 7, gave moments to 7 of 18 that have no magnetic order, and made weak magnets' moments several times too large. Its competing phases and elements may have used any of our builds. Put on one zero, their energies agreed within 0.13 meV per atom in nine of ten, but about one magnetic run in fifty ended in another state."}, "notes": ["The moments are spins alone, and a site's is that within a sphere whose radius is about 0.4 of its atom's shortest bond.", "A label such as Y1 counts that element's sites, in the structure's order."], "caution": "Some of these results are doubtful; see the notes after them.", "structure": {"cell": {"a": 11.564, "b": 4.277, "c": 11.343}, "sites": [["Y", "4c", 0.055, 0.25, 0.1277], ["Y", "4c", 0.2188, 0.25, 0.805], ["Y", "4c", 0.3769, 0.25, 0.0591], ["Pd", "4c", 0.1271, 0.25, 0.3724], ["Ge", "4c", 0.3137, 0.25, 0.502], ["Ge", "4c", 0.4898, 0.25, 0.8111]], "relaxed_in": "r²SCAN", "starting_structure": "a calculated one from the Alexandria database"}, "values": {"magnetic_order": "antiferromagnetic", "kind_of_order_is_decided_in_this_method": true, "net_moment_μB_per_formula_unit": 0.0, "site_moments_μB": {"Y1": [0.02, -0.02], "Y2": [0.09, -0.09], "Y3": [0.07, -0.07], "Pd": [0.02, -0.02], "Ge1": [0.01, -0.01]}, "list_of_orders": [{"order": "the ground state's order (spins opposed in none of the Y2–Y3 pairs at 3.41 Å, all of the Y3–Y3 pairs at 3.81 Å, all of the Y2–Y3 pairs at 5.72 Å and all of the Y2–Y2 pairs at 5.92 Å)", "energy_meV_per_magnetic_atom": -4.8}, {"order": "spins opposed in none of the Y2–Y3 pairs at 3.41 Å, none of the Y3–Y3 pairs at 3.81 Å, none of the Y2–Y3 pairs at 5.72 Å and half of the Y2–Y2 pairs at 5.92 Å", "energy_meV_per_magnetic_atom": -4.7}, {"order": "spins opposed in none of the Y2–Y3 pairs at 3.41 Å, all at 5.72 Å and half of the Y2–Y2 pairs at 5.92 Å", "energy_meV_per_magnetic_atom": -2.6}, {"order": "spins opposed in all of the Y2–Y3 pairs at 3.41 Å, half of the Y3–Y3 pairs at 3.81 Å, half of the Y2–Y3 pairs at 5.72 Å and half of the Y2–Y2 pairs at 5.92 Å", "energy_meV_per_magnetic_atom": -1.4}, {"order": "parallel spins", "energy_meV_per_magnetic_atom": 0}]}, "ground_state": {"method": "r²SCAN", "program": "dft", "energy_above_hull_meV_per_atom": 16}, "notes_on_the_results": {"notes": ["By their coarse meshes of k-points, the list's energies can be several meV off.", "Spins are parallel out to 3.68 Å, and opposed in all of the Y3–Y3 pairs at 3.81 Å and in none of the Y2–Y2 pairs at 4.28 Å. Each spin is spread over several atoms or lies between them. The spin density's absolute value adds up to 0.75 μB per formula unit, and the moments within atomic spheres, without their signs, to 0.22. The state that counts as parallel spins has a net moment of 0.73 μB per formula unit. DFT often gives a metal weak moments that the real one lacks, so this one's may not be real.", "This is the lowest state found from 24 collinear starts. The list's distances and energies, per magnetic atom, are from rougher runs with fewer k-points, on the structure relaxed from parallel spins. With the full k-points, and relaxed only where that promised a gain, this state lies 3.0 meV per magnetic atom below parallel spins. Relaxing this order promised next to no gain, so its structure is the one to which the parallel start relaxed. Most of the moment lies outside the spheres of the atoms that count as magnetic, so these energies aren't couplings between those atoms' spins. The list leaves out the starts that lost their opposed spins, or that were compared only on other k-points, and some higher states. On the structure relaxed from parallel spins, this order lies 3.0 meV per magnetic atom below them with the full k-points, and 3.2 below them with a finer mesh. The atoms that count as magnetic here are 2/3 of the Y."]}}